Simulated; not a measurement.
{"material": "amorphous La₀.₇Ta₀.₃O₁.₅₄N₀.₁₇ on GaN", "family": "amorphous insulators on GaN and silicon carbide", "design": {"channel": "GaN", "host": "La", "guest": "Ta", "share": 0.3, "nitrogen": 0.1}, "what": "one cell of amorphous La₀.₇Ta₀.₃O₁.₅₄N₀.₁₇", "formula": "La24Ta10N6O52", "method": "Quenched from the melt with the learned potential PET-MAD, which also gave the vibrations, and relaxed with its cell in r²SCAN (our DFT code). The gap with vibrations is from one snapshot, so its difference from the gap at rest is noisy. A gap is at Γ. It passes over one filled level for every 20 anions, and up to as many empty ones that are spread over fewer than ten atoms. The optical permittivity is from r²SCAN in VASP.", "check_against_measurements": {"summary": "Barriers for holes were compared with 18 photoemission values from three groups, mostly of simple oxides on GaN. A change of insulator within one group's values was 0.63 eV off, against 1.03 eV for predicting no change, but among the metal oxides alone it was hardly better than predicting no change. Barriers for electrons failed the same check (1.6 eV off, no better than no change), and oxynitrides, the interface's own dipole and the other properties are unchecked.", "properties": {"barrier for holes": {"bar": "missed, with an error in a change of 0.63 eV, where 0.5 was allowed and predicting no change gives 1.03", "least_change_taken_as_resolved": "0.65 eV"}}, "failed": {"barrier for electrons": "an error in a change of 1.63 eV, against a bar of 0.50 and 1.60 for predicting no change"}}, "known_limit": "Against 12 measured cases on GaN and SiC, ten of this method's conduction edges were within about 0.8 eV, as often high as low. MgO's was about 3 eV too low, and that of an oxide of Al and Ti 1.5 eV too high. So a change in the barrier for electrons between insulators was no better than predicting none.", "caveats": ["By our own rule, a cell is partly crystallised if its cations' strongest Bragg peak is over half a perfect crystal's. Glassy ones have 0.15 to 0.4 of it, and some lie between.", "The hybrid's gaps of these glasses can miss those of real films by about 2 eV either way. Silica's is 9.9 eV against a measured 8.9 (Afanas'ev and Stesmans, 2000), and MgO's barriers on GaN are 2.3 eV for holes and 0.1 for electrons, against a measured 1.2 and 2.8 (Supardan and colleagues, 2019)."], "quench_ps": 14.4, "partly_crystallised": false, "density_g_cm3": 6.413, "optical_permittivity_zz": 4.06, "gap_ev": {"r2scan": 3.651, "hse06": 4.53, "dielectric_dependent_pbe0": 5.24, "dielectric_dependent_pbe0_with_vibrations": 5.127}, "cations": {"La": {"anions_around": 6.667, "median_bond_angstrom": 2.485}, "Ta": {"anions_around": 5.2, "median_bond_angstrom": 1.969}}, "largest_force_left_ev_angstrom": 0.254, "structure_from_learned_potential": {"lattice_angstrom": [[11.68, 0.0, 0.0], [0.0, 11.68, 0.0], [0.0, 0.0, 11.68]], "sites_fractional": [["La", 0.1253, 0.3094, 0.7773], ["O", 0.7779, 0.029, 0.0453], ["Ta", 0.4455, 0.9478, 0.0708], ["La", 0.0424, 0.4306, 0.083], ["O", 0.1353, 0.1157, 0.1604], ["La", 0.3187, 0.3131, 0.4485], ["Ta", 0.6246, 0.4881, 0.7596], ["Ta", 0.7725, 0.8661, 0.0687], ["O", 0.0865, 0.0124, 0.3805], ["La", 0.2543, 0.6949, 0.0571], ["O", 0.1617, 0.8393, 0.1698], ["O", 0.9362, 0.6757, 0.7102], ["La", 0.8551, 0.297, 0.8793], ["O", 0.9823, 0.1487, 0.7299], ["N", 0.5149, 0.3603, 0.7469], ["O", 0.6643, 0.0661, 0.5199], ["O", 0.6758, 0.4489, 0.4675], ["La", 0.328, 0.1997, 0.0981], ["N", 0.3153, 0.0018, 0.9952], ["O", 0.0249, 0.3122, 0.246], ["La", 0.0896, 0.9706, 0.0245], ["O", 0.2424, 0.1283, 0.7291], ["La", 0.8028, 0.9617, 0.3972], ["O", 0.6713, 0.8057, 0.4594], ["O", 0.9524, 0.9426, 0.8411], ["Ta", 0.5775, 0.4342, 0.3411], ["Ta", 0.8671, 0.0202, 0.7323], ["O", 0.4436, 0.9076, 0.4573], ["La", 0.7155, 0.1777, 0.165], ["Ta", 0.388, 0.2283, 0.7221], ["O", 0.8844, 0.5604, 0.2625], ["La", 0.2918, 0.9356, 0.789], ["O", 0.456, 0.8409, 0.7657], ["La", 0.2531, 0.8773, 0.3494], ["O", 0.4131, 0.4759, 0.3574], ["O", 0.3363, 0.1888, 0.2927], ["Ta", 0.2708, 0.5851, 0.3346], ["La", 0.5754, 0.8913, 0.6121], ["O", 0.1984, 0.4725, 0.4439], ["La", 0.5419, 0.7903, 0.2991], ["O", 0.0489, 0.2787, 0.955], ["O", 0.597, 0.9079, 0.9921], ["O", 0.7048, 0.2414, 0.9801], ["O", 0.4097, 0.947, 0.2289], ["O", 0.179, 0.8995, 0.6012], ["O", 0.1515, 0.6961, 0.3925], ["N", 0.3581, 0.7102, 0.2879], ["O", 0.4367, 0.7789, 0.0563], ["O", 0.5979, 0.6347, 0.7051], ["O", 0.8949, 0.12, 0.286], ["La", 0.0153, 0.4197, 0.417], ["La", 0.1037, 0.08, 0.578], ["O", 0.1606, 0.8148, 0.9097], ["Ta", 0.4387, 0.4261, 0.924], ["O", 0.921, 0.9643, 0.5893], ["O", 0.9322, 0.5689, 0.5241], ["O", 0.0063, 0.4842, 0.8223], ["O", 0.3512, 0.556, 0.9201], ["O", 0.9132, 0.7894, 0.4041], ["O", 0.4347, 0.3756, 0.0717], ["N", 0.7789, 0.4379, 0.7199], ["La", 0.0338, 0.7678, 0.5565], ["O", 0.7389, 0.7986, 0.2112], ["O", 0.6549, 0.0202, 0.278], ["O", 0.2781, 0.3286, 0.6449], ["O", 0.2029, 0.5372, 0.2002], ["O", 0.3316, 0.2994, 0.8773], ["O", 0.6166, 0.5926, 0.2908], ["O", 0.6593, 0.3814, 0.2131], ["O", 0.7252, 0.9377, 0.7551], ["O", 0.0536, 0.6281, 0.048], ["La", 0.6276, 0.0836, 0.8917], ["La", 0.7732, 0.6368, 0.4228], ["O", 0.4483, 0.1922, 0.5724], ["O", 0.7605, 0.1583, 0.7474], ["N", 0.5942, 0.5106, 0.9182], ["La", 0.9983, 0.7274, 0.2261], ["O", 0.8584, 0.4339, 0.0278], ["La", 0.555, 0.7308, 0.8929], ["La", 0.4938, 0.0822, 0.3706], ["Ta", 0.0532, 0.1524, 0.2932], ["La", 0.6515, 0.2486, 0.5829], ["N", 0.9322, 0.8471, 0.0724], ["O", 0.4616, 0.0935, 0.7808], ["O", 0.7522, 0.7294, 0.9722], ["O", 0.5118, 0.1065, 0.0846], ["La", 0.968, 0.7258, 0.901], ["O", 0.0038, 0.3806, 0.6198], ["O", 0.111, 0.23, 0.4339], ["Ta", 0.9246, 0.5086, 0.6847], ["La", 0.7323, 0.5448, 0.1099], ["O", 0.549, 0.2802, 0.3936]]}, "structure_after_r2scan": {"lattice_angstrom": [[11.492, 0.09, -0.131], [0.09, 11.61, -0.226], [-0.131, -0.226, 11.766]], "sites_fractional": [["La", 0.1414, 0.2918, 0.7977], ["O", 0.7659, 0.0553, 0.0325], ["Ta", 0.4317, 0.9621, 0.0692], ["La", 0.0293, 0.4164, 0.0909], ["O", 0.1132, 0.1144, 0.158], ["La", 0.2894, 0.3139, 0.446], ["Ta", 0.627, 0.5013, 0.7349], ["Ta", 0.753, 0.8976, 0.089], ["O", 0.0745, 0.0082, 0.3749], ["La", 0.272, 0.6733, 0.0488], ["O", 0.1588, 0.8157, 0.1698], ["O", 0.9865, 0.6541, 0.7404], ["La", 0.7927, 0.3352, 0.8855], ["O", 0.0214, 0.1344, 0.7425], ["N", 0.5268, 0.3678, 0.7191], ["O", 0.6713, 0.0652, 0.4895], ["O", 0.6469, 0.4466, 0.4783], ["La", 0.3051, 0.2187, 0.0992], ["N", 0.3029, 0.0221, 0.9891], ["O", 0.0649, 0.3193, 0.2585], ["La", 0.0888, 0.9518, 0.0471], ["O", 0.2856, 0.1089, 0.7173], ["La", 0.8196, 0.9618, 0.3946], ["O", 0.671, 0.8125, 0.4523], ["O", 0.9626, 0.9376, 0.8577], ["Ta", 0.566, 0.4324, 0.3353], ["Ta", 0.8863, 0.0217, 0.7459], ["O", 0.437, 0.9263, 0.4465], ["La", 0.7055, 0.211, 0.1568], ["Ta", 0.4069, 0.2325, 0.6983], ["O", 0.8754, 0.5467, 0.3015], ["La", 0.2806, 0.9154, 0.7966], ["O", 0.4665, 0.87, 0.773], ["La", 0.2551, 0.8756, 0.3517], ["O", 0.3996, 0.4593, 0.3451], ["O", 0.3146, 0.1763, 0.3019], ["Ta", 0.2595, 0.5837, 0.3294], ["La", 0.5697, 0.915, 0.6015], ["O", 0.1828, 0.4855, 0.4424], ["La", 0.5476, 0.7873, 0.2883], ["O", 0.1568, 0.308, 0.9898], ["O", 0.5781, 0.93, 0.9927], ["O", 0.6168, 0.2722, 0.9567], ["O", 0.398, 0.9339, 0.2224], ["O", 0.1864, 0.8864, 0.6063], ["O", 0.1541, 0.7028, 0.3972], ["N", 0.361, 0.6965, 0.2881], ["O", 0.4181, 0.7921, 0.0287], ["O", 0.605, 0.6544, 0.6914], ["O", 0.8845, 0.1515, 0.2966], ["La", 0.9966, 0.4208, 0.4233], ["La", 0.1204, 0.0738, 0.5797], ["O", 0.1611, 0.7868, 0.9254], ["Ta", 0.4824, 0.4011, 0.9279], ["O", 0.9352, 0.9663, 0.5983], ["O", 0.9302, 0.5699, 0.5472], ["O", 0.98, 0.4393, 0.8519], ["O", 0.4046, 0.5465, 0.9141], ["O", 0.9096, 0.7794, 0.4175], ["O", 0.427, 0.381, 0.071], ["N", 0.7818, 0.443, 0.6959], ["La", 0.0382, 0.7578, 0.5686], ["O", 0.6753, 0.7472, 0.1388], ["O", 0.6812, 0.9648, 0.2361], ["O", 0.2728, 0.3185, 0.6461], ["O", 0.1726, 0.554, 0.195], ["O", 0.3772, 0.2806, 0.8619], ["O", 0.618, 0.5907, 0.3132], ["O", 0.6362, 0.4033, 0.1934], ["O", 0.7375, 0.9482, 0.7388], ["O", 0.9406, 0.6049, 0.0677], ["La", 0.6235, 0.0764, 0.8738], ["La", 0.7537, 0.6319, 0.4663], ["O", 0.4503, 0.2223, 0.5314], ["O", 0.7915, 0.1621, 0.7779], ["N", 0.6391, 0.5058, 0.8975], ["La", 0.9954, 0.716, 0.2421], ["O", 0.8404, 0.3492, 0.077], ["La", 0.5663, 0.7395, 0.8941], ["La", 0.4945, 0.0869, 0.3415], ["Ta", 0.047, 0.1546, 0.299], ["La", 0.6534, 0.2482, 0.5658], ["N", 0.909, 0.8689, 0.1309], ["O", 0.5334, 0.1161, 0.7003], ["O", 0.76, 0.7999, 0.9437], ["O", 0.4972, 0.1128, 0.1244], ["La", 0.9451, 0.7325, 0.9168], ["O", 0.031, 0.382, 0.6313], ["O", 0.0939, 0.2251, 0.4491], ["Ta", 0.9404, 0.4961, 0.7002], ["La", 0.746, 0.5552, 0.1371], ["O", 0.599, 0.2659, 0.3499]]}, "run_times": ["r²SCAN and HSE06 on the channel's crystal in our DFT code (4 atoms): 11 s on 16 vCPUs (Intel Xeon).", "melt, quench and vibrations of the glass with PET-MAD, 6 runs (92 atoms): 1,870 to 2,048 s each on 4 vCPUs (AMD EPYC).", "r²SCAN relaxation of the glass in our DFT code, 6 runs (92 atoms): 279 to 1,117 s each on 16 vCPUs (AMD EPYC, Intel Xeon).", "levels of the glass in our DFT code, once with HSE06 and twice with dielectric-dependent PBE0, 6 runs (92 atoms): 365 to 892 s each on 16 vCPUs (Intel Xeon).", "melt and quench of the insulator on the channel with PET-MAD, 10 runs (277 atoms): 1,135 to 2,462 s each on 16 vCPUs (AMD EPYC).", "r²SCAN relaxation of the stack in our DFT code, 10 runs (367 atoms): 418 to 1,374 s each on 16 vCPUs (AMD EPYC, Intel Xeon)."]}